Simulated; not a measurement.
{"formula": "BiFeSe", "space_group": "P2_1/c", "property": "orbital make-up of the electronic states", "method": {"name": "r²SCAN, with Löwdin's projections of the states", "program": "our DFT code", "known_error": "In our tests on 61 crystals, our DFT code and VASP agreed within 0.05 eV on a centre and 1 point on a share nine times in ten, but another choice of orbitals often changes a share by 10 to 60% of itself, and typically moves a centre by 0.1 eV, or by 0.3 for an early metal's d and 0.7 for a metal's p."}, "notes": ["Our DFT code projects the states on free atoms' orbitals, made orthogonal by Löwdin's method, and our own script averages over energy, so counts and shares are approximate.", "A shell's centre is the mean energy of the middle 80% of its filled states, over all its element's atoms, and its marks are the means around their 10% and 90% points. Its count includes its share of the bonds, so a formally empty shell has one too.", "Energies are from the Fermi level, and states are counted down to −12 eV, or −17 for Bi 6s, Bi 6p and Se 4p. A shell may have gaps between its marks, so its centre is a mean and needn't be a level. Weight in a distant band can pull a mark far out, and the centre too.", "Densities of states are of both spins, and are converged to about 5%, except beside narrow peaks and in dips. Those at the Fermi level are averaged over about 0.1 eV, so beside a steep edge they take in its tail.", "The rest of the states lies in shells that aren't named, such as most elements' outer s, or in no orbital, as between the atoms. Most metals' empty p shells aren't projected on, so their neighbours' counts and shares take in part of that weight.", "These states are calculated without spin–orbit coupling, which would split Bi 6p and Se 4p.", "The remaining notes are on the crystal's structure and ground state.", "r²SCAN can give a metal moments that are too large, or that the real one lacks, and can choose the wrong order."], "values": {"filled_shells": {"Bi 6s": {"electrons_per_atom": 1.9, "centre_eV": -11.23, "lower_mark_eV": -12.7, "upper_mark_eV": -6.9}, "Bi 6p": {"electrons_per_atom": 3.1, "centre_eV": -3.24, "lower_mark_eV": -7.2, "upper_mark_eV": -0.9}, "Fe 3d": {"electrons_per_atom": 6.7, "centre_eV": -2.93, "lower_mark_eV": -4.9, "upper_mark_eV": -0.7}, "Se 4p": {"electrons_per_atom": 4.6, "centre_eV": -4.18, "lower_mark_eV": -6.1, "upper_mark_eV": -1.7}}, "states_at_the_fermi_level_per_eV_per_atom": 0.43, "mean_states_per_eV_per_atom_in_ranges_from_the_fermi_level": {"−1.5 to 0 eV": 0.58, "−0.3 to 0 eV": 0.25, "0 to 0.3 eV": 0.71, "0 to 1.5 eV": 0.78}, "shares_at_the_fermi_level_percent": {"Fe 3d": 59, "Bi 6p": 24, "Se 4p": 8, "Bi 6s": 1, "the rest": 8}, "states_at_the_fermi_level_per_eV_per_atom_of_its_element": {"Bi 6s": 0.016, "Bi 6p": 0.32, "Fe 3d": 0.76, "Se 4p": 0.1}}, "structure": {"cell": {"a": 6.573, "b": 6.55, "c": 6.615, "beta": 112.07}, "sites": [["Bi", "4e", 0.1385, 0.1359, 0.3686], ["Fe", "4e", 0.3063, 0.5113, 0.3001], ["Se", "4e", 0.3428, 0.6348, 0.6611]], "relaxed_in": "r²SCAN", "starting_structure": "a calculated one from the Alexandria database"}, "ground_state": {"method": "r²SCAN", "program": "our DFT code", "energy_above_hull_meV_per_atom": 214, "magnetic_order": "antiferromagnetic"}, "notes_on_the_results": {"notes": ["Within 1.5 eV of the Fermi level the density of states, per eV and atom and averaged over about 0.1 eV, is highest (0.88) at +0.50 eV. Within 1.5 eV of the Fermi level it is lowest (0.22) at −0.20 eV.", "The remaining notes are on the crystal's structure and ground state.", "Spin–orbit coupling takes the ground state's density of states at the Fermi level from 0.43 to 0.29 per eV per atom."]}, "run_times": {"this_property": ["Our DFT code, r²SCAN single point with density of states (24 atoms, 108 k-points, 600-point k-mesh for the density of states, spin-polarised): 8.0 min on 16 vCPUs (AMD EPYC)."]}}